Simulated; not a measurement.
{"formula": "Rb3GaCr2Cl9", "space_group": "P-3m1", "property": "band gap", "method": {"name": "HSE06, without phonons or spin–orbit coupling", "program": "dft", "known_error": "In our tests HSE06 left no gap in two magnets that are measured to have one of about 1 eV or more."}, "notes": ["The calculation keeps the crystal's symmetry, so it could miss a gap that needs orbitals or charges to order, or atoms to pair.", "The remaining notes are on the crystal's structure and ground state.", "r²SCAN+U+rVV10 can choose the wrong magnetic order, or give one to a crystal that really has none."], "caution": "The crystal's structure or ground state is in some doubt; see the notes after the results.", "values": {"band_gap_eV": 0.0, "sizes_of_the_largest_moments_within_atomic_spheres_μB": {"Cr": 3.49}}, "structure": {"cell": {"a": 7.056, "c": 8.644}, "sites": [["Rb", "1a", 0, 0, 0], ["Rb", "2d", "1/3", "2/3", 0.3345], ["Ga", "1b", 0, 0, 0.5], ["Cr", "2d", "1/3", "2/3", 0.8371], ["Cl", "3e", 0.5, 0, 0], ["Cl", "6i", 0.1704, 0.8296, 0.6718]], "relaxed_in": "r²SCAN+U+rVV10 (U = 1 eV on Cr)", "starting_structure": "a calculated one from the Alexandria database"}, "ground_state": {"method": "r²SCAN+U+rVV10", "program": "dft", "energy_above_hull_meV_per_atom": 55, "band_gap_eV": 0.0, "magnetic_order": "antiferromagnetic"}, "notes_on_the_results": {"notes": ["The remaining notes are on the crystal's structure and ground state.", "Against the structure on which the magnetic orders were first compared, the lowest one's relaxation strains the crystal by up to 1.5% and shifts atoms by up to 0.12 Å.", "The crystal comes out as a metal with its U, which suits insulators: a U favours moments, and an order of charges or orbitals that would open a gap can be missed."]}, "run_times": {"this_property": ["HSE06 single point with band energies, 2 runs (30 atoms, 16 k-points, bands at 7 k-points, spin-polarised): 2.0 to 3.0 min each on 32 vCPUs (Intel Xeon).", "PBEsol+U single point, 6 runs (30 atoms, 4 k-points, spin-polarised): 10 to 23 s each on 4 vCPUs (Intel Xeon), summing to 1.7 min.", "PBEsol+U search for the lowest filling of the orbitals (30 atoms, 4 k-points, spin-polarised, light settings): 2.6 min on 4 vCPUs (Intel Xeon).", "Together these used 3.0 vCPU-hours."]}}